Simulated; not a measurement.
{"formula": "Mo5Si3", "space_group": "I4/mcm", "property": "plasma frequency and Fermi velocity", "method": {"name": "r²SCAN", "program": "The DFT code and BoltzTraP2 26.3.1", "known_error": "In our tests on 28 metals, its plasma frequencies missed the measured ones by 13% in the median and were mostly too high, most of all in the magnets Fe and FeSn, at 1.7 and 2.6 times the measured."}, "notes": ["BoltzTraP2 interpolated the bands from 240 irreducible k-points. The sums over the Fermi surface are at 300 K, without spin–orbit coupling. The plasma frequency is Drude's, unscreened. All electrons are taken to have one mean free path λ, which isn't calculated. Correlations that make electrons heavier are left out."], "structure": {"cell": {"a": 9.644, "c": 4.891}, "sites": [["Mo", "4b", 0, 0.5, 0.25], ["Mo", "16k", 0.077, 0.224, 0], ["Si", "4a", 0, 0, 0.25], ["Si", "8h", 0.1672, 0.6672, 0]], "relaxed_in": "r²SCAN", "starting_structure": "a measured one from the Crystallography Open Database"}, "values": {"plasma_frequency_eV": 3.41, "rms_fermi_velocity_1e5_m_per_s": 3.62, "resistivity_times_mean_free_path_1e-16_ohm_m2": 16.1, "lowest_plasma_frequency_eV": 3.22, "highest_plasma_frequency_eV": 3.51, "resistivity_times_mean_free_path_along_best_axis_1e-16_ohm_m2": 15.3, "resistivity_times_mean_free_path_along_worst_axis_1e-16_ohm_m2": 17.9}, "ground_state": {"method": "r²SCAN", "program": "dft", "energy_above_hull_meV_per_atom": 0, "magnetic_order": "none"}, "notes_on_the_results": {"notes": ["The plasma frequency is 3.51 eV in the ab plane and 3.22 along c, with a root mean square of 3.41.", "The resistivity times λ is 15.3 × 10⁻¹⁶ Ω m² in the ab plane and 17.9 along c, with a harmonic mean of 16.1."]}, "run_times": {"this_property": ["r²SCAN single point with band energies, 5 runs (16 atoms, 192 k-points): from 5 s (bands at 42 k-points) to 21 s (bands at 240 k-points) on 16 vCPUs, summing to 76 s.", "BoltzTraP2, band interpolation and Boltzmann transport, 3 runs (16 atoms): from 3 s (10 bands, 42 irreducible k-points) to 4 s (11 bands, 240 irreducible k-points) on 4 vCPUs (AMD EPYC), summing to 11 s.", "Together these used 21 vCPU-minutes."]}}